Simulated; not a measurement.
{"formula": "Fe2VGa", "space_group": "Fm-3m", "property": "magnetocrystalline anisotropy and orbital moments", "method": {"name": "r²SCAN with spin–orbit coupling, in the projected form, by second variation, summed by tetrahedra", "program": "dft", "known_error": "On 20 ferromagnetic metals in our tests, given their measured structures and orders, it had the measured easy direction for 16 and the anisotropy constant within a factor of two for 10, but another order can reverse its sign. r²SCAN has no unique form for spins that can tilt. On 60 random magnets with small cells, in the DFT code but with smearing, older PAW data and coarser k-meshes, the spin–orbit part in its multicollinear form, which we trust less, differed from the projected form's by a median of 21%, and had the other sign for 6. In the projected form, second variation came within 10% of self-consistent runs for 56 of the 58 of those that had both."}, "notes": ["The anisotropy is for 0 K, and includes the dipolar energy. We haven't tested the orbital moments against measurements.", "The remaining notes are on the crystal's structure and ground state.", "r²SCAN puts the magnetic metals Cr, Fe and Co too low in energy beside many of their compounds, so one that has been made can seem unstable, most of all where that element is among its competing phases.", "r²SCAN can give a metal moments that are too large, or that the real one lacks, and can choose the wrong order."], "caution": "The crystal's structure or ground state is in some doubt; see the notes after the results.", "values": {"anisotropy_constant_MJ_per_m3": -0.37, "anisotropy_energy_meV_per_magnetic_atom": -0.055, "easy_plane_at_right_angles_to": "c", "direction_is_clear_of_the_k_point_error": true, "orbital_moments_μB": {"spins along c": {"Fe": 0.046}, "spins along a": {"Fe": 0.044}}}, "structure": {"cell": {"a": 5.794}, "sites": [["Fe", "8c", 0.25, 0.25, 0.25], ["V", "4a", 0, 0, 0], ["Ga", "4b", 0.5, 0.5, 0.5]], "relaxed_in": "r²SCAN", "starting_structure": "a calculated one from the Materials Project"}, "ground_state": {"method": "r²SCAN", "program": "dft", "energy_above_hull_meV_per_atom": 16, "magnetic_order": "antiferromagnetic"}, "notes_on_the_results": {"notes": ["In the calculated order, spins are opposed in 1/3 of the Fe–Fe pairs at 2.90 Å and in 2/3 at 4.10 Å. The real crystal's pattern can be another.", "Spin–orbit coupling is added to the collinear state by second variation. In r²SCAN the spin moments within atomic spheres are Fe ±2.19 μB.", "The spins lie in the plane at right angles to c. Along c they cost 0.055 meV per magnetic atom more, so K = −0.365 MJ/m³, to within about 0.025 from the k-points and how they are summed. The order has less symmetry than the crystal, and this is for the domain whose spins are reversed by the shortest step along [011] and kept by that along [110].", "In meV per magnetic atom, the energy along a less that along c is made of +0.013 from spin–orbit coupling in second variation with smearing, −0.008 from removing the smearing and −0.061 from the dipolar fields between the atoms (without a sample's shape). Half the change in each element's spin–orbit energy is Fe −0.021, V +0.027, Ga +0.009. That splits what two elements cause together equally between them, and would add up to the first part if second order were exact. The shares leave out what removing the smearing adds, so they are at best a rough guide to which element causes the anisotropy.", "Orbital moments are means over a site's atoms, projected on orthogonalised (Löwdin) atomic orbitals, in second variation, and positive where parallel to the atom's spin.", "The dipolar part is summed over the spin density of the run without spin–orbit coupling. It leaves out each atom's field on itself, taking an atom to be all the points that lie nearest to it. With touching spheres as the atoms, it would be −0.058 meV per magnetic atom, in place of −0.061.", "In its projected form, r²SCAN sees the spin density only along the direction that is being tested, so a tilt of the spins away from that direction has no exchange field.", "The finest k-mesh has 4,536 points. The directions' energies are summed on it by tetrahedra, which have no smearing but converge more slowly with the k-mesh. The density, the spin and orbital moments and the elements' shares have a Gaussian smearing of 0.1 eV. The PAW data and the cutoff, of 561 eV, are the defaults of the DFT code.", "The remaining notes are on the crystal's structure and ground state.", "In its magnetic order, a distortion strains the crystal by up to 0.8%, which is averaged out in the structure that is given."]}, "run_times": {"this_property": ["r²SCAN single point (8 atoms, 567 k-points, spin-polarised): 17 s on 4 vCPUs (Intel Xeon).", "NumPy and SciPy, dipolar sum over the spin density: 4 s on 4 vCPUs (Intel Xeon).", "r²SCAN single point with force-theorem magnetic anisotropy, continued from the converged state (8 atoms, 567 k-points, 4,536-point k-mesh for the non-self-consistent bands, spin-polarised): 2.7 min on 4 vCPUs (Intel Xeon).", "Together these used 12 vCPU-minutes."]}}